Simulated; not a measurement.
{"material": "amorphous Sn₇₃Hf₂₇ oxide", "family": "amorphous oxide semiconductors", "design": {"base": "Sn", "second": "Hf", "second_percent": 27, "third": null, "third_percent": 0, "fourth": null, "fourth_percent": 0}, "nominal_atomic_percent": {"Hf": 9.0, "O": 66.67, "Sn": 24.33}, "method": "One cell of this glass, which learned potentials quenched from the melt and DFT then relaxed. One cell's values scatter about the glass's. Springs kept the hot anions from pairing. So fast a quench leaves more disorder than a real glass has, and the composition may really crystallise or unmix. VASP then calculated the cells in r²SCAN+rVV10 at one k-point, without spin. A cell counts as relaxed if no force is over 0.15 eV/Å. A learned potential proposes how the ions follow a strain or a field, and directions in which it slides are pinned. That can leave one cell's modulus a fifth too high. The moduli are Voigt's averages, an upper bound. Neighbours are counted within 1.32 times the cation's usual distance to its three nearest anions, and their means are over the cations. The mean bond length averages each kind of bond's median. The formation energy is from the elements' crystals and molecules, whose runs had their own cutoff and k-meshes, with no correction. The electrons' responses are plain r²SCAN's. ε∞ is from our DFT code, by perturbation theory on a 3×3×3 mesh, with the cells as VASP had relaxed them. The ions' part of κ is VASP's, with Born charges from a finite field at one k-point. The spectrum is VASP's, of independent electrons on a 3×3×3 mesh, with the empty bands raised by HSE06's shift. Tauc's line is fitted where α is 30,000 to 200,000 per cm, and no gap is given where it ends well below the cells' lowest transitions. The index is at 633 nm, from our DFT code's ε∞, with that spectrum's dispersion.", "check_against_measurements": {"summary": "Against measurements on dense films and bulk glasses of oxides and oxynitrides, this method's mean error, and its root-mean-square error in a change, were: density 1% low and 5% (45 cases); Young's modulus 18% low and 21% (29 cases); index 1% high and 3% (34 cases); dielectric constant κ 3% low and 37% (76 cases); Tauc gap 13% low and 23% (31 cases, and 1 with no value). Over amorphous materials of all sorts, they were 1% high and 2% for 50 bond lengths, and 1% high and 13% for 53 coordination numbers. No formation energy or thermal conductivity was compared. Those cases had ε∞ from VASP's finite field at one k-point, so the index and κ with our DFT code's ε∞ haven't been compared with measurements.", "properties": {"density": {"bar": "met", "least_change_taken_as_resolved": "12%"}, "Young's modulus": {"bar": "missed, with an error in a change of 21% (23% among films), against a bar of 11% and 64% for predicting no change", "least_change_taken_as_resolved": "26%"}, "refractive index": {"bar": "missed, with an error in a change of 4.1% among films, against a bar of 3.5% and 19% for predicting no change", "least_change_taken_as_resolved": "7%"}, "dielectric constant κ": {"bar": "missed, with an error in a change of 37% (45% among films), against a bar of 15% and 90% for predicting no change", "least_change_taken_as_resolved": "57%"}, "mean bond length": {"bar": "missed, with an error in a change of 2.7% among films, against a bar of 2% and 22% for predicting no change", "least_change_taken_as_resolved": "4%"}, "mean coordination number": {"bar": "missed, with an error in a change of 13% (15% among films), against a bar of 10% and 69% for predicting no change", "least_change_taken_as_resolved": "17%"}}}, "atoms_in_the_cell": {"Hf": 9, "O": 68, "Sn": 25}, "density_g_per_cm3": 7.359, "mean_coordination": 5.971, "mean_bond_length_angstrom": 2.072, "formation_energy_ev_per_atom": -2.244, "static_dielectric_constant": 16.019, "refractive_index": 2.129, "electronic_dielectric_constant": 4.354, "hse06_gap_between_levels_at_gamma_ev": 2.883, "failures": ["It gave no elastic constants. They came out unstable, which this method's noise can cause."], "structure_from_the_learned_potential": {"cubic_cell_side_angstrom": 10.864, "positions_angstrom": {"Hf": [[4.858, 2.902, 10.003], [7.308, 9.084, 2.952], [4.36, 3.455, 6.95], [2.473, 5.309, 4.93], [2.594, 5.057, 0.969], [2.779, 5.874, 8.706], [0.89, 10.097, 4.7], [7.589, 3.627, 5.314], [2.744, 1.94, 4.321]], "O": [[8.628, 5.065, 0.915], [0.354, 1.196, 8.124], [8.537, 1.896, 6.896], [9.409, 4.779, 3.51], [4.048, 3.795, 4.862], [4.656, 1.085, 0.155], [4.227, 3.709, 0.889], [3.599, 7.83, 2.076], [9.37, 4.144, 6.095], [1.321, 3.571, 4.474], [9.66, 7.438, 10.476], [6.915, 5.485, 4.662], [7.521, 0.36, 3.086], [10.504, 10.633, 10.645], [2.856, 4.789, 6.896], [1.907, 1.296, 10.484], [1.537, 1.945, 2.585], [4.86, 9.093, 10.519], [10.057, 1.788, 1.549], [8.533, 9.631, 1.347], [5.707, 5.696, 1.988], [3.744, 7.376, 7.934], [4.453, 2.028, 3.017], [3.775, 6.202, 10.585], [2.191, 4.307, 10.02], [8.847, 1.882, 9.716], [0.694, 4.481, 1.664], [6.594, 6.979, 9.943], [7.663, 10.357, 9.926], [2.832, 10.778, 4.043], [6.549, 7.164, 7.223], [6.301, 4.214, 6.786], [3.863, 6.738, 5.171], [3.376, 2.551, 8.618], [1.476, 6.816, 0.474], [7.095, 1.799, 0.794], [5.339, 10.017, 2.575], [4.413, 9.508, 5.85], [0.517, 3.609, 7.523], [4.681, 4.716, 8.657], [6.454, 1.721, 5.366], [2.343, 9.994, 1.063], [5.843, 1.801, 8.283], [9.393, 2.22, 4.451], [5.76, 8.041, 3.922], [0.654, 5.967, 5.466], [4.082, 10.565, 8.268], [2.03, 9.371, 9.267], [2.036, 8.39, 4.013], [3.11, 5.078, 2.925], [9.856, 10.78, 5.788], [8.353, 7.241, 3.273], [7.803, 9.385, 4.936], [0.025, 7.018, 2.455], [0.876, 6.336, 8.333], [6.655, 3.965, 9.889], [7.058, 10.473, 7.034], [6.808, 7.923, 1.332], [0.372, 10.026, 2.656], [10.414, 8.547, 4.803], [1.087, 1.215, 5.33], [9.158, 6.833, 6.252], [3.797, 1.627, 6.125], [8.596, 5.184, 8.556], [1.271, 9.578, 6.749], [9.488, 9.266, 8.224], [6.863, 3.54, 3.203], [10.558, 4.148, 10.122]], "Sn": [[4.886, 4.032, 2.877], [10.495, 5.952, 0.636], [10.055, 6.649, 4.265], [7.966, 8.403, 10.571], [8.096, 0.593, 5.015], [8.616, 3.849, 10.118], [9.134, 8.846, 6.336], [1.541, 8.306, 1.977], [1.312, 2.728, 9.181], [0.299, 10.168, 8.753], [3.497, 10.46, 10.295], [5.034, 7.396, 0.627], [6.564, 5.591, 8.472], [7.658, 0.894, 8.435], [7.593, 5.467, 2.633], [3.967, 9.015, 3.793], [8.712, 0.601, 0.566], [10.316, 5.448, 7.308], [5.218, 0.385, 6.711], [5.775, 6.881, 5.497], [10.743, 3.181, 3.029], [10.494, 2.191, 6.342], [5.764, 0.98, 1.984], [0.905, 0.571, 1.262], [3.059, 9.072, 7.403]]}}, "structure_relaxed_by_dft": {"cubic_cell_side_angstrom": 10.851, "positions_angstrom": {"Hf": [[4.856, 2.901, 9.994], [7.295, 9.069, 2.945], [4.374, 3.44, 6.939], [2.464, 5.309, 4.933], [2.599, 5.05, 0.979], [2.787, 5.861, 8.693], [0.867, 10.077, 4.699], [7.59, 3.617, 5.29], [2.747, 1.922, 4.316]], "O": [[8.619, 5.065, 0.921], [0.359, 1.191, 8.111], [8.538, 1.881, 6.88], [9.385, 4.767, 3.516], [4.054, 3.796, 4.858], [4.647, 1.084, 0.162], [4.226, 3.697, 0.904], [3.591, 7.811, 2.074], [9.36, 4.135, 6.094], [1.313, 3.561, 4.49], [9.647, 7.44, 10.457], [6.893, 5.469, 4.653], [7.527, 0.362, 3.061], [10.496, 10.628, 10.632], [2.867, 4.782, 6.882], [1.914, 1.297, 10.476], [1.541, 1.951, 2.582], [4.858, 9.084, 10.508], [10.041, 1.81, 1.543], [8.518, 9.616, 1.339], [5.692, 5.681, 1.987], [3.771, 7.358, 7.918], [4.444, 2.022, 3.021], [3.777, 6.187, 10.572], [2.199, 4.302, 10.01], [8.841, 1.89, 9.706], [0.7, 4.489, 1.676], [6.591, 6.979, 9.913], [7.639, 10.362, 9.916], [2.825, 10.75, 4.034], [6.56, 7.159, 7.208], [6.307, 4.203, 6.775], [3.842, 6.763, 5.164], [3.369, 2.549, 8.598], [1.481, 6.81, 0.458], [7.082, 1.805, 0.783], [5.34, 10.005, 2.588], [4.411, 9.492, 5.842], [0.523, 3.613, 7.521], [4.684, 4.701, 8.649], [6.451, 1.716, 5.347], [2.34, 9.979, 1.065], [5.831, 1.814, 8.273], [9.374, 2.222, 4.433], [5.751, 8.019, 3.91], [0.643, 5.957, 5.463], [4.068, 10.557, 8.257], [2.03, 9.342, 9.26], [2.013, 8.368, 4.005], [3.102, 5.073, 2.94], [9.848, 10.755, 5.767], [8.33, 7.236, 3.279], [7.764, 9.387, 4.931], [0.014, 7.012, 2.442], [0.883, 6.342, 8.321], [6.649, 3.964, 9.887], [7.039, 10.45, 7.05], [6.81, 7.895, 1.331], [0.356, 10.031, 2.657], [10.383, 8.532, 4.803], [1.084, 1.206, 5.329], [9.134, 6.82, 6.248], [3.799, 1.618, 6.11], [8.597, 5.176, 8.551], [1.277, 9.548, 6.737], [9.461, 9.271, 8.214], [6.856, 3.525, 3.189], [10.551, 4.14, 10.126]], "Sn": [[4.88, 4.026, 2.886], [10.487, 5.947, 0.616], [10.034, 6.643, 4.257], [7.948, 8.404, 10.543], [8.1, 0.598, 4.99], [8.607, 3.848, 10.117], [9.091, 8.83, 6.328], [1.534, 8.295, 1.966], [1.317, 2.723, 9.169], [0.301, 10.149, 8.74], [3.492, 10.45, 10.282], [5.03, 7.385, 0.625], [6.567, 5.581, 8.457], [7.647, 0.905, 8.427], [7.576, 5.467, 2.627], [3.954, 8.987, 3.791], [8.703, 0.607, 0.574], [10.306, 5.45, 7.298], [5.213, 0.373, 6.703], [5.762, 6.87, 5.492], [10.727, 3.188, 3.025], [10.493, 2.207, 6.33], [5.756, 0.982, 1.979], [0.907, 0.579, 1.263], [3.064, 9.047, 7.397]]}}, "run_times": ["r²SCAN response to a field in our DFT code, 4 runs (99 to 102 atoms): 30 to 39 s each on one H100."]}